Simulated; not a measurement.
{"formula": "TlSbP2Se6", "space_group": "P2_1", "property": "band gap under pressure", "method": {"name": "r²SCAN+rVV10, from cells of slightly less and more volume with the shape and atoms relaxed, at 0 K", "program": "dft", "known_error": "In our tests of r²SCAN on nine mostly stiff crystals without moments, the gap's dE/d ln V was on average 1.0 eV from the measured one and its dE/dP 7 meV per GPa, though a soft crystal's error per GPa can be many times that."}, "notes": ["The slopes leave out spin–orbit coupling, which can change them.", "The remaining notes are on the crystal's structure and ground state.", "The gap in r²SCAN+rVV10 is typically 20 to 30% too narrow, by our tests."], "structure": {"cell": {"a": 6.867, "b": 7.917, "c": 9.946, "beta": 90.57}, "sites": [["Tl", "2a", 0.1873, 0, 0.0028], ["Sb", "2a", 0.3176, 0.7172, 0.4847], ["P", "2a", 0.1943, 0.2945, 0.3213], ["P", "2a", 0.3017, 0.5068, 0.1902], ["Se", "2a", 0.0768, 0.7011, 0.7634], ["Se", "2a", 0.086, 0.7041, 0.2254], ["Se", "2a", 0.1533, 0.4147, 0.5238], ["Se", "2a", 0.3394, 0.4115, 0.9924], ["Se", "2a", 0.4214, 0.0967, 0.3208], ["Se", "2a", 0.4315, 0.0873, 0.6967]], "relaxed_in": "r²SCAN+rVV10", "starting_structure": "a calculated one from the Materials Project"}, "values": {"gap_slope_with_pressure_meV_per_GPa": -178, "gap_slope_with_log_volume_eV": 3.73, "least_direct_gap_slope_with_log_volume_eV": 3.63, "hydrostatic_bulk_modulus_GPa": 20.9}, "ground_state": {"method": "r²SCAN+rVV10", "program": "dft", "energy_above_hull_meV_per_atom": 0, "band_gap_eV": 1.68, "band_gap_with_spin_orbit_eV": 1.6, "magnetic_order": "none"}, "notes_on_the_results": {"notes": ["With 2% less and more volume (steps of 0.02 in ln V), and the shape and atoms relaxed, the pressure changes by +0.45 and −0.39 GPa, which is a bulk modulus of 20.9 GPa. Each 1% of volume changes a by 0.25%, b by 0.54% and c by 0.21%, and the angles too.", "The r²SCAN+rVV10 gap changes by −76 meV when squeezed and by +73 meV when stretched, so dE/d ln V is 3.73 eV and dE/dP is −178.4 meV per GPa.", "The least direct gap changes by −74 meV when squeezed and by +71 meV when stretched, so its dE/d ln V is 3.63 eV and its dE/dP is −173.6 meV per GPa."]}, "run_times": {"this_property": ["r²SCAN+rVV10 relaxation in a fixed cell, 9 runs (20 atoms, 72 k-points): from 47 s (5 steps) to 93 s (8 steps) on 16 vCPUs, summing to 9.7 min.", "r²SCAN+rVV10 single point with band energies, 3 runs (20 atoms, 24 k-points): from 20 s (bands at 41 k-points) to 26 s (bands at 42 k-points) on 16 vCPUs (AMD EPYC), summing to 69 s.", "Together these used 2.9 vCPU-hours."]}}